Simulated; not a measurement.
{"formula": "Tl3ICl2", "space_group": "Immm", "property": "relaxed structure and formation energy", "method": {"name": "r²SCAN+rVV10", "program": "our DFT code"}, "notes": ["A learned potential took the relaxation's first steps, and DFT finished it. No distortion of lower symmetry was looked for, except any that an order of spins or orbitals brings, so the crystal may be unstable against one.", "The values with spin–orbit coupling rest on a further run, with no atom moved. All the others leave it out. In our tests on six compounds, our DFT code and VASP differed by 0.01 eV per atom on average in the coupling's effect on the formation energy.", "The hull is built from a list of measured and predicted phases of these elements, in the same method. Most of those were relaxed by a learned potential and then loosely by DFT, which in a few left the potential's cell as it was.", "Without spin–orbit coupling, which lowers free atoms of Tl, Pb, Bi and Po, the cohesive energy is too high.", "A label such as Tl1 counts that element's sites, in the structure's order.", "The formation energy is relative to hcp Tl, solid I₂ and Cl₂ molecules.", "Our list of phases has no other structure of this formula, so none was compared.", "Without spin–orbit coupling, the gap in r²SCAN+rVV10 of a halide of Tl or Pb is typically about 10% too narrow.", "With spin–orbit coupling a gap in r²SCAN+rVV10 is usually too narrow, so it needn't be nearer the real one than the gap without."], "values": {"formation_energy_eV_per_atom": -0.999, "energy_above_hull_meV_per_atom": 52, "cohesive_energy_eV_per_atom": 2.86, "band_gap_eV": 2.14, "gap_is_direct": true, "least_direct_gap_eV": 2.14, "density_g_per_cm3": 6.33, "volume_Å3_per_atom": 35.47, "magnetic_order": "none", "formation_energy_with_spin_orbit_eV_per_atom": -0.913, "band_gap_with_spin_orbit_eV": 1.89, "least_direct_gap_with_spin_orbit_eV": 1.89, "dimensions_of_bonding": 3, "is_polar": false, "nearest_neighbours_Å": {"Tl–Cl": 3.14, "Tl–I": 3.32}, "neighbours": {"Tl1": "4 Cl at 3.21 Å and 2 I at 3.32 Å", "Tl2": "4 Cl (2 at 3.14 and 2 at 3.34 Å) and 2 I at 3.46 Å [TlCl₄I₂ octahedron, angles 85 to 96°]", "I": "6 Tl (2 at 3.32 and 4 at 3.46 Å)", "Cl": "6 Tl (2 at 3.14, 2 at 3.21 and 2 at 3.34 Å)"}, "lowest_mixture_of_other_formulas": [{"formula": "TlCl", "space_group": "Pm-3m", "share_of_atoms": 0.667, "formation_energy_eV_per_atom": -1.214, "structure_is_from": "the Materials Project"}, {"formula": "TlI", "space_group": "Cmcm", "share_of_atoms": 0.333, "formation_energy_eV_per_atom": -0.724, "structure_is_from": "the Materials Project"}], "energy_above_that_mixture_meV_per_atom": 52}, "structure": {"cell": {"a": 4.66, "b": 6.638, "c": 13.762}, "sites": [["Tl", "2a", 0, 0, 0], ["Tl", "4i", 0, 0, 0.3137], ["I", "2d", 0.5, 0, 0.5], ["Cl", "4j", 0.5, 0, 0.1609]], "relaxed_in": "r²SCAN+rVV10", "before_relaxation": {"source": "a calculated one from the Alexandria database", "space_group": "Immm", "cell": {"a": 4.71, "b": 6.807, "c": 14.205}, "sites": [["Tl", "2a", 0, 0, 0], ["Tl", "4i", 0, 0, 0.3161], ["I", "2d", 0.5, 0, 0.5], ["Cl", "4j", 0.5, 0, 0.1634]]}}, "notes_on_the_results": {"notes": ["Through its 2 I and 4 Cl, each Tl shares edges with 12 Tl, and corners with 6 Tl (Tl–Cl/I–Tl 168 to 180°).", "No moments survive from a start with parallel spins.", "The band gap is direct, at the zone-boundary point k = (0.5, 0.5, 0). Here k is in the reciprocal axes of the conventional cell."], "on_the_method": {"known_error": "On compounds with a large volume per atom in our tests, it missed measured formation enthalpies by 0.06 eV per atom and volumes by 1.7% on average. Its competing phases and elements may have used any of our builds. Put on one zero, their energies agreed within 0.13 meV per atom in nine of ten, but about one magnetic run in fifty ended in another state."}}, "run_times": {"relaxation_and_ground_state": ["The learned potential PET-MAD, first guess at the structure, which DFT may not use (6 atoms): 12 s on 4 vCPUs (AMD EPYC).", "Our DFT code, r²SCAN+rVV10 single point, 2 runs (6 atoms): 7 s (24 k-points) and 8 s (48 k-points, spin-polarised) on 4 vCPUs (Intel Xeon).", "Our DFT code, r²SCAN+rVV10 relaxation (6 atoms, 48 k-points, 6 steps): 15 s on 4 vCPUs (Intel Xeon).", "Our DFT code, r²SCAN+rVV10 relaxation (6 atoms, 200 k-points, 4 steps): 7 s on 16 vCPUs (Intel Xeon).", "Our DFT code, r²SCAN+rVV10 single point with band energies, 2 runs (6 atoms, 48 k-points): 11 s (bands at 36 k-points) and 15 s (bands at 80 k-points) on 4 vCPUs (Intel Xeon).", "Our DFT code, r²SCAN+rVV10+SOC single point with band energies (6 atoms, 24 k-points, bands at 8 k-points): 14 s on 4 vCPUs (Intel Xeon).", "Our DFT code, r²SCAN+rVV10+SOC single point with band energies (6 atoms, 24 k-points, with a search for the band edges over many further k-points): 8 s on 16 vCPUs (Intel Xeon).", "Together these used 9.5 vCPU-minutes."]}}